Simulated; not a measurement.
{"formula": "BaPt(SO4)2", "space_group": "C2/m", "property": "phonon spectrum", "method": {"name": "harmonic phonons by finite displacements in r²SCAN", "program": "The DFT code for the forces and phonopy 4.13 for the dynamical matrices, with our own scripts for the force constants, their interpolation and the sums", "known_error": "In our tests of r²SCAN on insulators without moments, the highest optical frequency at Γ, without any longitudinal shift, was typically 1.3% from the measured one (91 crystals) and the entropy at 298 K 1.2% (62), with nine in ten within about 6 and 4%, but one soft polar mode was 30% too low. Those tests had phonopy's usual interpolation, and not this one, which hasn't been tested against measurement. It's least sure for the softest sound waves, which it can make too stiff or too soft, and so for the displacements, above all in layers, chains or molecules."}, "notes": ["The force constants are from frozen waves at 6 distinct wavevectors, on a superlattice that is at least 10 Å across.", "The LO–TO splitting is from Born charges and ε∞ found by perturbation theory with r²SCAN.", "The optical frequencies at Γ are without the shift of the longitudinal modes.", "The sums over the modes are given whether or not the crystal survives to each temperature, and leave out anharmonicity and thermal expansion.", "An instability between the calculated wavevectors could be missed, as could a weak one to a uniform strain.", "The Debye temperature is that of a Debye spectrum with the same mean frequency, and can lie far from the usual one, which rests on the sound waves.", "Wavevectors q are in the reciprocal axes of the conventional cell.", "The values leave out spin–orbit coupling.", "The remaining notes are on the crystal's structure and ground state.", "In our tests on compounds of Rh, Ir, Pd, Pt or Au with oxygen or a halogen, the gap in r²SCAN was typically 30 to 50% narrower than HSE06's, which may itself be too wide."], "caution": "Some of these results are doubtful; see the notes after them.", "structure": {"cell": {"a": 10.57, "b": 5.048, "c": 8.212, "beta": 119.53}, "sites": [["Ba", "2a", 0, 0, 0], ["Pt", "2c", 0, 0, 0.5], ["S", "4i", 0.406, 0, 0.23], ["O", "4i", 0.2853, 0, 0.2657], ["O", "4i", 0.3672, 0, 0.032], ["O", "8j", 0.0027, 0.2592, 0.3145]], "relaxed_in": "r²SCAN", "starting_structure": "a calculated one from the Alexandria database"}, "values": {"has_imaginary_modes": null, "highest_frequency_cm-1": 1302, "optical_frequencies_at_gamma_cm-1": [61, 80, 82, 98, 102, 119, 131, 136, 168, 193, 206, 279, 282, 293, 324, 405, 409, 514, 536, 572, 590, 612, 618, 674, 694, 928, 942, 973, 984, 1088, 1144, 1255, 1258], "highest_longitudinal_frequency_at_gamma_cm-1": 1300, "frequencies_at_zone_boundary_cm-1": {"q = (1, 0, 0)": [19, 32, 39, 41, 64, 83, 107, 107, 132, 132, 146, 155, 197, 203, 282, 287, 294, 328, 411, 412, 514, 536, 582, 584, 609, 621, 679, 696, 930, 952, 972, 983, 1111, 1136, 1253, 1298], "q = (0, 0, 1/2)": [23, 26, 56, 61, 62, 65, 74, 100, 132, 137, 147, 175, 204, 204, 278, 281, 295, 330, 400, 414, 513, 537, 585, 586, 608, 622, 673, 697, 930, 959, 972, 983, 1140, 1149, 1253, 1264], "q = (1, 0, 1/2)": [43, 45, 50, 60, 69, 71, 74, 113, 128, 134, 139, 179, 195, 209, 278, 282, 295, 327, 401, 419, 513, 536, 574, 587, 611, 620, 675, 704, 929, 945, 973, 983, 1099, 1133, 1250, 1301], "q = (1/2, 1/2, 0)": [47, 60, 66, 71, 85, 93, 111, 120, 138, 141, 172, 193, 199, 233, 270, 278, 294, 298, 397, 402, 529, 550, 566, 582, 625, 630, 669, 684, 942, 947, 958, 1079, 1102, 1112, 1258, 1266], "q = (1/2, 1/2, 1/2)": [49, 54, 77, 81, 85, 88, 103, 110, 133, 153, 173, 194, 196, 237, 268, 280, 286, 305, 396, 403, 527, 551, 565, 582, 621, 634, 668, 684, 938, 956, 960, 1074, 1098, 1109, 1260, 1265]}, "dispersion_cm-1": {"(ζ, 0, 0)": {"ζ = 0": [0, 0, 0, 61, 82, 86, 102, 108, 120, 131, 136, 168, 205, 212, 279, 282, 293, 324, 405, 413, 514, 536, 582, 590, 612, 618, 674, 696, 928, 952, 973, 984, 1114, 1144, 1255, 1284], "ζ = 1/2*": [16, 20, 48, 54, 73, 82, 97, 106, 122, 130, 142, 174, 200, 205, 279, 284, 295, 326, 406, 414, 514, 536, 583, 587, 609, 621, 677, 695, 930, 952, 973, 983, 1114, 1139, 1254, 1289], "ζ = 1": [19, 32, 39, 41, 64, 83, 107, 107, 132, 132, 146, 155, 197, 203, 282, 287, 294, 328, 411, 412, 514, 536, 582, 584, 609, 621, 679, 696, 930, 952, 972, 983, 1111, 1136, 1253, 1298]}, "(0, ζ, 0)": {"ζ = 0": [0, 0, 0, 61, 80, 95, 98, 102, 119, 136, 136, 168, 193, 209, 279, 282, 318, 324, 405, 409, 514, 542, 572, 590, 612, 627, 674, 694, 942, 973, 984, 1074, 1088, 1144, 1255, 1258], "ζ = 1/2*": [46, 51, 62, 72, 83, 95, 112, 120, 137, 148, 173, 192, 199, 233, 269, 279, 292, 300, 394, 405, 530, 549, 566, 582, 624, 630, 670, 683, 942, 947, 959, 1083, 1101, 1111, 1260, 1263], "ζ = 1": [19, 32, 39, 41, 64, 83, 107, 107, 132, 132, 146, 155, 197, 203, 282, 287, 294, 328, 411, 412, 514, 536, 582, 584, 609, 621, 679, 696, 930, 952, 972, 983, 1111, 1136, 1253, 1298]}, "(0, 0, ζ)": {"ζ = 0": [0, 0, 0, 61, 81, 82, 98, 102, 131, 133, 136, 168, 205, 206, 279, 282, 293, 330, 405, 410, 514, 536, 581, 590, 612, 618, 674, 697, 928, 958, 973, 984, 1144, 1146, 1255, 1263], "ζ = 1/4*": [18, 31, 39, 44, 73, 77, 82, 110, 131, 132, 142, 172, 205, 205, 278, 281, 295, 330, 402, 413, 514, 536, 582, 588, 609, 621, 673, 697, 929, 958, 972, 983, 1142, 1148, 1254, 1264], "ζ = 1/2": [23, 26, 56, 61, 62, 65, 74, 100, 132, 137, 147, 175, 204, 204, 278, 281, 295, 330, 400, 414, 513, 537, 585, 586, 608, 622, 673, 697, 930, 959, 972, 983, 1140, 1149, 1253, 1264]}}, "density_of_states": {"bin_width_cm-1": 100, "percent_of_modes": [18, 17, 11, 4, 5, 11, 11, 0, 0, 9, 2, 5, 6, 0]}, "mean_frequency_cm-1": 474, "mean_frequency_by_element_cm-1": {"Ba": 89, "Pt": 142, "S": 675, "O": 514}, "debye_temperature_of_the_mean_frequency_K": 910, "widest_gap_cm-1": 223, "branch_groups": [{"branches": 14, "range_cm-1": [0, 237], "kinetic_energy_percent": {"O": 50, "Ba": 21, "Pt": 18, "S": 11}}, {"branches": 4, "range_cm-1": [267, 333], "kinetic_energy_percent": {"O": 76, "S": 13, "Pt": 10}}, {"branches": 2, "range_cm-1": [394, 419], "kinetic_energy_percent": {"O": 98}}, {"branches": 2, "range_cm-1": [513, 551], "kinetic_energy_percent": {"O": 95}}, {"branches": 2, "range_cm-1": [565, 590], "kinetic_energy_percent": {"O": 75, "S": 25}}, {"branches": 2, "range_cm-1": [608, 636], "kinetic_energy_percent": {"O": 70, "S": 28}}, {"branches": 2, "range_cm-1": [668, 705], "kinetic_energy_percent": {"O": 83, "S": 16}}, {"branches": 6, "range_cm-1": [928, 1151], "kinetic_energy_percent": {"O": 73, "S": 27}}, {"branches": 2, "range_cm-1": [1250, 1302], "kinetic_energy_percent": {"O": 55, "S": 45}}], "zero_point_energy_meV_per_atom": 88.2, "vibrational_free_energy_meV_per_atom": {"50 K": 88, "100 K": 85, "200 K": 73, "298 K": 55, "600 K": -33, "1000 K": -202}, "vibrational_entropy_J_per_K_mol_atoms": {"50 K": 3.0, "100 K": 7.5, "200 K": 15.0, "298 K": 21.0, "600 K": 34.4, "1000 K": 45.9}, "isochoric_heat_capacity_J_per_K_mol_atoms": {"50 K": 4.7, "100 K": 8.6, "200 K": 13.3, "298 K": 16.5, "600 K": 21.5, "1000 K": 23.5}, "isochoric_specific_heat_at_298_K_J_per_g_K": 0.378, "mean_on_site_force_constant_N_per_m": {"Ba": 81, "Pt": 398, "S": 1204, "O": 368}, "rms_displacement_along_one_axis_at_298_K_Å": null, "rms_displacement_along_one_axis_at_0_K_Å": null, "rms_displacement_by_axis_at_298_K_Å": null}, "ground_state": {"method": "r²SCAN", "program": "dft", "energy_above_hull_meV_per_atom": 30, "magnetic_order": "none"}, "notes_on_the_results": {"notes": ["For the interpolation, each force constant, apart from the dipoles' part, which is summed by Ewald's method, is shared among its pair's periodic images, with weights that fall as the seventh power of their distance, and the shares are then adjusted to meet Born and Huang's conditions of rotational invariance and zero stress. That leaves the modes at the superlattice's own wavevectors as they were calculated.", "The zone's boundary is listed only where a wave doubles the cell. The softest mode there has 41% of its kinetic energy on Pt, 27% on Ba, 21% on O and 11% on S, and moves the atoms mostly along c.", "A mode at Γ or on the zone's boundary is too soft, beside the calculation's noise, to be sure of its frequency or that it's real, so the displacements are unsettled and may be far off, and the sums at 50 to 200 K are less sure than the rest.", "The dispersion's lines are in the reciprocal axes of the conventional cell, and run from Γ up to the wave that doubles the primitive cell. A point with * is interpolated, which is least sure for the lowest branches, and can make a real mode imaginary, or an imaginary one real. At ζ = 0 the longitudinal modes have their shift for that direction."]}, "run_times": {"this_property": ["r²SCAN single point (12 atoms, 144 k-points): 25 s on 4 vCPUs (AMD EPYC).", "r²SCAN single point, 100 runs: from 7 s (12 atoms, 144 k-points) to 24 s (24 atoms, 72 k-points) on 16 vCPUs (AMD EPYC), summing to 24 min.", "r²SCAN DFPT permittivity and Born charges with their ground state (12 atoms, 72 k-points, further k-points of its own for the field's response): 22 s on 16 vCPUs (AMD EPYC).", "phonopy, phonon spectrum and thermal properties from given force constants (12 atoms): 6 s on 4 vCPUs (AMD EPYC).", "phonopy, phonon spectrum and thermal properties from given force constants (12 atoms): 43 s on 1 vCPU (Intel Xeon).", "phonopy, phonon density of states from given force constants (12 atoms): 17 s on 1 vCPU (Intel Xeon).", "phonopy, phonon dispersion from given force constants (12 atoms): 1 s on 1 vCPU (Intel Xeon).", "Together these used 6.6 vCPU-hours."]}}